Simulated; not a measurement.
{"formula": "Ba3Bi2", "space_group": "I-42d", "property": "spin–orbit splittings at the band edges", "method": {"name": "r²SCAN with spin–orbit coupling", "program": "dft", "known_error": "In our tests on 11 semiconductors with no atom heavier than tellurium, r²SCAN's split-off energies were typically 5% under the measured ones (in Carrier and Wei, arXiv:cond-mat/0403409), while its gaps are usually too narrow, and its spin splittings have had only one test against measurement (Sakano et al., arXiv:1205.3005)."}, "notes": ["The bands, and so the gap, were made self-consistent with spin–orbit coupling, with no atom moved.", "The ground state's gap with the coupling is from another run, whose band edges were sought in another way.", "The remaining notes are on the crystal's structure and ground state.", "The ground state's band edges weren't searched for again with spin–orbit coupling, so its gap with that may be too wide. The ground state's two gaps alone don't show whether spin–orbit coupling has inverted the bands.", "Without spin–orbit coupling, the gap in r²SCAN+rVV10 of a compound of Pb, Bi or Po can be far wider than the real one, as it is in PbTe and Bi₂Te₃."], "structure": {"cell": {"a": 10.65, "c": 31.948}, "sites": [["Ba", "16e", 0.0685, 0.1814, 0.0663], ["Ba", "16e", 0.0727, 0.1868, 0.3921], ["Ba", "16e", 0.0833, 0.1592, 0.7326], ["Bi", "8c", 0, 0, 0.1654], ["Bi", "8d", 0.3795, 0.25, 0.125], ["Bi", "16e", 0.1405, 0.243, 0.2885]], "relaxed_in": "r²SCAN+rVV10", "starting_structure": "a guess, made by putting other elements into another crystal's structure, and relaxing or resizing it with learned potentials"}, "values": {"r²SCAN_gap_without_the_coupling_eV": 0.19, "r²SCAN_gap_with_the_coupling_eV": 0.0}, "ground_state": {"method": "r²SCAN+rVV10", "program": "dft", "energy_above_hull_meV_per_atom": 0, "magnetic_order": "none"}, "notes_on_the_results": {"notes": ["With the coupling any gap is under 0.05 eV in this functional, so there are no band edges to tell of."]}, "run_times": {"this_property": ["r²SCAN single point (40 atoms, 9 k-points): 68 s on 4 vCPUs (Intel Xeon).", "r²SCAN single point (40 atoms, 32 k-points): 46 s on 16 vCPUs (Intel Xeon).", "r²SCAN single point with band energies, 2 runs (40 atoms, 16 k-points): 29 s (bands at 3 k-points) and 2.3 min (bands at 31 k-points) on 16 vCPUs (Intel Xeon).", "r²SCAN+SOC single point with band energies (40 atoms, 9 k-points, with a search for the band edges over many further k-points): 16 min on 16 vCPUs (Intel Xeon).", "Together these used 5.2 vCPU-hours."]}}